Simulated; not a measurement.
{"formula": "MnRh3", "space_group": "Pm-3m", "property": "magnetic ground state among collinear orders", "method": {"name": "r²SCAN", "program": "dft", "known_error": "On metals of V to Ni other than oxides and halides in our tests, it told rightly whether a magnet has a net moment or is an antiferromagnet in 82 of 96, made strong magnets' net moments 14% too large on average, and gave moments to 13 of 22 that have no magnetic order. Its competing phases and elements may have used any of our builds. Put on one zero, their energies agreed within 0.13 meV per atom in nine of ten, but about one magnetic run in fifty ended in another state."}, "notes": ["The moments are spins alone, and a site's is that within a sphere whose radius is about 0.4 of its atom's shortest bond.", "Plain r²SCAN's moments in the antiferromagnetic metals that we tested were about right where the measured ones are large, but 1 to 2 μB too high where those are about 2 μB or less. Plain r²SCAN also gives moments, small or large, to many metals that have no magnetic order."], "caution": "Some of these results are doubtful; see the notes after them.", "structure": {"cell": {"a": 3.8}, "sites": [["Mn", "1a", 0, 0, 0], ["Rh", "3c", 0, 0.5, 0.5]], "relaxed_in": "r²SCAN", "starting_structure": "a calculated one, made by putting other elements into a structure from the Materials Project or the Crystallography Open Database and relaxing it with the learned potential PET-OMat"}, "values": {"magnetic_order": "antiferromagnetic", "kind_of_order_is_decided_in_this_method": true, "net_moment_μB_per_formula_unit": 0.0, "site_moments_μB": {"Mn": [3.72, -3.72], "Rh": [0.15, -0.15, 0.0]}, "list_of_orders": [{"order": "the ground state's order (spins opposed in 1/3 of the Mn–Mn pairs at 3.80 Å)", "energy_meV_per_magnetic_atom": -128}, {"order": "spins opposed in 2/3 of the Mn–Mn pairs at 3.80 Å", "energy_meV_per_magnetic_atom": -49}, {"order": "spins opposed in all of the Mn–Mn pairs at 3.80 Å", "energy_meV_per_magnetic_atom": -47}, {"order": "parallel spins", "energy_meV_per_magnetic_atom": 0}]}, "ground_state": {"method": "r²SCAN", "program": "dft", "energy_above_hull_meV_per_atom": 6}, "notes_on_the_results": {"notes": ["By their coarse meshes of k-points, the list's energies can be several meV off.", "Spins are opposed in 1/3 of the Mn–Mn pairs at 3.80 Å and in 2/3 at 5.37 Å. The spins form alternating (100) layers, 3.8 Å apart.", "This is the lowest state found from four collinear starts. The list's distances and energies, per Mn, are from rougher runs with fewer k-points, on the structure relaxed from parallel spins. With the two compared states relaxed and with the full k-points, this state lies 131 meV per Mn below parallel spins.", "In its magnetic order, a distortion strains the crystal by up to 0.6%, which is averaged out in the structure that is given."]}}